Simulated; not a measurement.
{"formula": "Cs2NpTe3", "space_group": "Cmcm", "property": "relaxed structure and formation energy", "method": {"name": "r²SCAN+rVV10", "program": "dft", "known_error": "On compounds of Pa to Cm in our tests, with or without rVV10, it missed over 50 measured formation enthalpies by 0.07 to 0.08 eV per atom and 147 volumes by 2.2% on average. Its competing phases and elements may have used any of our builds."}, "notes": ["A learned potential took the relaxation's first steps, and DFT finished it. No distortion of lower symmetry was looked for, except any that an order of spins or orbitals brings, so the crystal may be unstable against one.", "The values with spin–orbit coupling rest on a further run, with no atom moved and the spins started along c. All the others leave it out. With Pa to Cm we haven't tested the coupling's effect on the formation energy against measurement, and it can differ much between functionals and between programs.", "In our tests the cohesive energies of Th to Cm missed by up to 1 eV per atom.", "A label such as Te1 counts that element's sites, in the structure's order.", "The formation energy is relative to bcc Cs, α-Np and trigonal Te.", "A partly filled 5f shell has several states in r²SCAN, and a calculation can end in one that is up to 0.1 eV per atom above the lowest, with another gap and another ranking of the magnetic orders.", "The moments on neptunium are the spins alone, without the orbital moment, which opposes the spin and is usually as large or larger. The real moments on neptunium, and their order, may be quite different, or they may vanish.", "Neptunium has no stable isotope, so this crystal is radioactive.", "Its gap is called direct or indirect in the zone of the magnetic cell, which is twice as large as the crystal's primitive cell and folds its bands.", "Its band edges weren't searched for again with spin–orbit coupling, so its gap with that may be too wide. Its two gaps alone don't show whether spin–orbit coupling has inverted the bands.", "r²SCAN+rVV10 can choose the wrong magnetic order, or give one to a crystal that really has none."], "caution": "Some of these results are doubtful; see the notes after them.", "values": {"formation_energy_eV_per_atom": -1.204, "energy_above_hull_meV_per_atom": 129, "cohesive_energy_eV_per_atom": 3.53, "band_gap_eV": 0.27, "gap_is_direct": true, "least_direct_gap_eV": 0.27, "density_g_per_cm3": 5.24, "volume_Å3_per_atom": 46.81, "magnetic_order": "antiferromagnetic", "kind_of_order_is_decided_in_this_method": true, "net_moment_μB_per_formula_unit": 0.0, "formation_energy_with_spin_orbit_eV_per_atom": -1.18, "band_gap_with_spin_orbit_eV": 0.25, "dimensions_of_bonding": 3, "is_polar": false, "nearest_neighbours_Å": {"Np–Te": 2.91, "Cs–Te": 3.86}, "neighbours": {"Cs": "7 Te at 3.86 to 4.11 Å", "Np": "5 Te (1 at 2.91 and 4 at 3.07 Å) [distorted NpTe₅ square pyramid]", "Te1": "1 Np at 2.91 Å and 6 Cs (2 at 3.87 and 4 at 4.11 Å)", "Te2": "2 Np at 3.07 Å (85° apart) and 4 Cs (2 at 3.86 and 2 at 4.08 Å)"}, "lowest_mixture_of_other_formulas": [{"formula": "CsNpTe2", "space_group": "P6_3/mmc", "share_of_atoms": 0.667, "formation_energy_eV_per_atom": -1.447, "structure_is_from": "Alexandria"}, {"formula": "Cs2Te2", "space_group": "Pbam", "share_of_atoms": 0.333, "formation_energy_eV_per_atom": -1.103, "structure_is_from": "the Materials Project"}], "energy_above_that_mixture_meV_per_atom": 129}, "structure": {"cell": {"a": 14.541, "b": 10.955, "c": 7.052}, "sites": [["Cs", "8g", 0.1431, 0.1642, 0.25], ["Np", "4c", 0, 0.6009, 0.25], ["Te", "4c", 0, 0.8663, 0.25], ["Te", "8e", 0.3444, 0, 0]], "relaxed_in": "r²SCAN+rVV10", "before_relaxation": {"source": "a calculated one, made by putting other elements into a structure from the Materials Project or the Crystallography Open Database and relaxing it with the learned potential PET-OMat", "space_group": "Cmc2_1", "cell": {"a": 14.777, "b": 10.092, "c": 8.262}, "sites": [["Cs", "8b", 0.1566, 0.157, 0], ["Np", "4a", 0, 0.42, 0.4673], ["Te", "4a", 0, 0.1393, 0.4041], ["Te", "8b", 0.1393, 0.4849, 0.7274]]}}, "notes_on_the_results": {"notes": ["The hull is built from a list of measured and predicted phases of these elements, in the same method. Most of those were relaxed by a learned potential and then loosely by DFT, which in a few left the potential's cell as it was. Where a further search of such a phase's structure and magnetic order ended lower and lowers the hull, that result counts.", "The crystal's relaxation moved far from the starting structure.", "The crystal's relaxation began in space group Cmc2_1 with 12 atoms in the primitive cell, and ended within 0.03 Å of the higher symmetry of space group Cmcm.", "Through its 5 Te, Np shares edges with 2 Np. That count leaves out Cs.", "Another structure of this formula, one from Alexandria in space group C2/m, lies 53 meV per atom below the crystal. That structure has a formation energy of −1.257 eV per atom and 43.7 Å³ per atom, and is listed with 12 atoms in its primitive cell. On its own mesh of k-points, that structure's gap is 0.9 eV in r²SCAN+rVV10 (a full calculation may find another magnetic order, and a gap that differs by about 1 eV).", "In its magnetic order, a distortion strains the crystal by up to 0.6% and shifts atoms by up to 0.04 Å, which is averaged out in the structure that is given.", "In r²SCAN+rVV10, a gap as narrow as this crystal's is often half the real one, or less."]}, "run_times": {"relaxation_and_ground_state": ["The learned potential PET-OMat, first guess at the structure, which DFT may not use (12 atoms): 6 s on 4 vCPUs (AMD EPYC).", "r²SCAN+rVV10 single point (12 atoms, 3×3×3 k-mesh, spin-polarised): 6.2 min on 4 vCPUs (Intel Xeon).", "r²SCAN+rVV10 single point, 25 runs (spin-polarised, light settings): from 31 s (12 atoms, 72 k-points) to 36 min (24 atoms, 32 k-points) on 16 vCPUs, summing to 98 min.", "r²SCAN+rVV10 relaxation, 8 runs (spin-polarised): from 2.4 min (12 atoms, 72 k-points, 2 steps) to 88 min (24 atoms, 24 k-points, 21 steps) on 16 vCPUs (Intel Xeon), summing to 4.7 h.", "r²SCAN+rVV10 single point with band energies, 3 runs (24 atoms, spin-polarised): from 7.2 min (12 k-points, bands at 13 k-points) to 12 min (36 k-points, bands at 32 k-points) on 16 vCPUs (Intel Xeon), summing to 27 min.", "r²SCAN+rVV10+SOC single point with band energies (24 atoms, 12 k-points, bands at 13 k-points): 61 min on 16 vCPUs (Intel Xeon).", "Together these used 126 vCPU-hours."]}}